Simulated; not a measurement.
{"formula": "MgInGaSe4", "space_group": "I-4", "property": "electronic permittivity and Born charges", "method": {"name": "HSE06 perturbation theory, with the ions held, on the structure from r²SCAN+rVV10", "program": "dft", "known_error": "In our tests of HSE06 on 19 crystals without moments, the electronic permittivity was typically 2% from the measured one, and at worst 35% too low."}, "notes": ["The indices and the reflectance, at normal incidence, hold well below the gap and above the vibrations, and the polarisability is by Clausius and Mossotti's relation. A single permittivity is a mean over directions, and the single index and the reflectance follow from the mean electronic permittivity. The principal indices are listed lowest first, and the birefringence is their spread.", "Tensors have x along a and y in the plane of a and b, and a Born tensor is that of the atom at its site's listed position, with a row for each direction of the field.", "The structure's stability wasn't tested in HSE06.", "The remaining notes are on the crystal's structure and ground state.", "The gap in r²SCAN+rVV10 is typically 20 to 30% too narrow, by our tests."], "values": {"electronic_permittivity": 5.65, "refractive_index": 2.38, "principal_refractive_indices": [2.36, 2.36, 2.408], "birefringence": 0.047, "reflectance_below_the_gap": 0.166, "electronic_polarisability_Å3_per_formula_unit": 27.4, "electronic_permittivity_tensor": [[5.57, 0, 0], [0, 5.57, 0], [0, 0, 5.8]], "born_charges_e": [{"site": "Mg", "mean": 2.02, "tensor": [[2.11, 0.37, 0], [-0.37, 2.11, 0], [0, 0, 1.83]]}, {"site": "In", "mean": 2.79, "tensor": [[2.71, -0.55, 0], [0.55, 2.71, 0], [0, 0, 2.97]]}, {"site": "Ga", "mean": 2.56, "tensor": [[2.46, 0.5, 0], [-0.5, 2.46, 0], [0, 0, 2.75]]}, {"site": "Se", "mean": -1.84, "tensor": [[-1.69, -0.34, 0.4], [-0.18, -1.95, -0.48], [0.39, -0.53, -1.89]]}]}, "structure": {"cell": {"a": 5.873, "c": 10.936}, "sites": [["Mg", "2a", 0, 0, 0], ["In", "2b", 0, 0, 0.5], ["Ga", "2c", 0, 0.5, 0.25], ["Se", "8g", 0.2461, 0.2509, 0.8594]], "relaxed_in": "r²SCAN+rVV10", "starting_structure": "a calculated one from the Alexandria database"}, "ground_state": {"method": "r²SCAN+rVV10", "program": "dft", "energy_above_hull_meV_per_atom": 7, "magnetic_order": "none"}, "run_times": {"this_property": ["HSE06 single point (7 atoms, 3×3×3 k-mesh): 8 s on 16 vCPUs (AMD EPYC).", "HSE06 DFPT permittivity and Born charges with their ground state (7 atoms, 3×3×3 k-mesh, further k-points of its own for the field's response): 3.0 min on 16 vCPUs (Intel Xeon).", "Together these used 49 vCPU-minutes."]}}